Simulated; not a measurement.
{"formula": "AgFeF4", "space_group": "Pmna", "property": "relaxed structure and formation energy", "method": {"name": "r²SCAN+U (U = 2.5 eV on Fe)", "program": "dft", "known_error": "On oxides and halides with a U in our tests, it missed measured formation enthalpies by 0.03 eV per atom and volumes by 1% on average. Its competing phases and elements may have used any of our builds. Put on one zero, their energies agreed within 0.13 meV per atom in nine of ten, but about one magnetic run in fifty ended in another state."}, "notes": ["A learned potential took the relaxation's first steps, and DFT finished it. No distortion of lower symmetry was looked for, except any that an order of spins or orbitals brings, so the crystal may be unstable against one.", "The hull is built from a list of measured and predicted phases of these elements, in the same method. Most of those were relaxed by a learned potential and then loosely by DFT, which in a few left the potential's cell as it was.", "The energies of the metals with a U, and of O₂, F₂ and Cl₂, each have a shift that is fitted to measured formation enthalpies.", "In our tests on fluorides of Cr and Co, the method favoured the metal's higher valence by about 0.2 eV per metal atom, which bears on the energy above the hull.", "A label such as F1 counts that element's sites, in the structure's order.", "The formation energy is relative to fcc Ag, Fe's fitted energy and F₂'s fitted energy.", "Our list of phases has no other structure of this formula, so none was compared.", "In our tests on five chlorides and bromides, the gap in r²SCAN with a U was up to 1.5 eV too narrow. We have tested no fluoride, whose gap may be several eV too narrow.", "r²SCAN+U can choose the wrong magnetic order, or give one to a crystal that really has none."], "structure": {"cell": {"a": 5.394, "b": 5.821, "c": 5.167}, "sites": [["Ag", "2a", 0, 0, 0], ["Fe", "2c", 0.5, 0.5, 0], ["F", "4g", 0.25, 0.3941, 0.25], ["F", "4h", 0, 0.2029, 0.6435]], "relaxed_in": "r²SCAN+U (U = 2.5 eV on Fe)", "before_relaxation": {"source": "a calculated one from the Open Quantum Materials Database", "space_group": "Pmna", "cell": {"a": 5.262, "b": 5.625, "c": 5.181}, "sites": [["Ag", "2a", 0, 0, 0], ["Fe", "2c", 0.5, 0.5, 0], ["F", "4g", 0.25, 0.3767, 0.25], ["F", "4h", 0, 0.1947, 0.6449]]}}, "values": {"formation_energy_eV_per_atom": -2.139, "energy_above_hull_meV_per_atom": 28, "band_gap_eV": 1.88, "gap_is_direct": false, "least_direct_gap_eV": 1.94, "density_g_per_cm3": 4.91, "volume_Å3_per_atom": 13.52, "magnetic_order": "antiferromagnetic", "kind_of_order_is_decided_in_this_method": true, "net_moment_μB_per_formula_unit": 0.0, "dimensions_of_bonding": 3, "is_polar": false, "nearest_neighbours_Å": {"Fe–F": 1.88, "Ag–F": 2.19}, "neighbours": {"Ag": "2 F at 2.19 Å (180° apart) [8 more F at 2.96 to 3.04 Å]", "Fe": "6 F (2 at 1.88 and 4 at 1.97 Å) [FeF₆ octahedron, angles 87 to 93°]", "F1": "2 Fe at 1.97 Å (143° apart)", "F2": "1 Fe at 1.88 Å and 1 Ag at 2.19 Å (Fe–F–Ag 146°)"}, "shortest_distances_of_other_pairs_Å": {"Ag–Ag": 3.73, "Fe–Fe": 3.73, "Ag–Fe": 3.89}, "lowest_mixture_of_other_formulas": [{"formula": "Ag2FeF5", "space_group": "Immm", "share_of_atoms": 0.667, "formation_energy_eV_per_atom": -1.932, "structure_is_by_analogy": true}, {"formula": "FeF3", "space_group": "R-3c", "share_of_atoms": 0.333, "formation_energy_eV_per_atom": -2.638, "structure_is_from": "the Materials Project"}], "energy_above_that_mixture_meV_per_atom": 28}, "notes_on_the_results": {"notes": ["Through its 6 F, Fe shares corners with 4 Fe (Fe–F–Fe 143°). That count leaves out Ag.", "The relaxed crystal is itself among the listed phases, one from OQMD.", "Occupations of the d shells' natural orbitals, out of 1 for each spin, with U = 2.5 eV on Fe: Fe, majority 0.99 × 5 and minority 0.22, 0.18, 0.10, 0.09, 0.06.", "The band gap is indirect, from the zone-boundary point k = (0.5, 0, 0) to the zone-boundary point k = (0, 0.5, 0.5). The least direct gap lies at the zone-boundary point k = (0.5, 0, 0). Here k is in the reciprocal axes of the conventional cell."]}, "run_times": {"relaxation_and_ground_state": ["The learned potential PET-OMat, first guess at the structure, which DFT may not use (12 atoms): 11 s on 4 vCPUs (AMD EPYC).", "r²SCAN+U single point, 18 runs: from 7 s (12 atoms, 54 k-points, light settings) to 25 s (24 atoms, 36 k-points, spin-polarised, light settings) on 4 vCPUs (AMD EPYC), summing to 4.7 min.", "r²SCAN+U single point (12 atoms, 240 k-points, spin-polarised): 11 s on 16 vCPUs (AMD EPYC).", "r²SCAN+U relaxation, 2 runs (12 atoms, 54 k-points, spin-polarised, 6 steps): 10 s each on 16 vCPUs (AMD EPYC).", "r²SCAN+U single point with band energies, 2 runs (12 atoms, 240 k-points, spin-polarised): 12 s (bands at 32 k-points) and 13 s (bands at 137 k-points) on 16 vCPUs (AMD EPYC).", "Together these used 34 vCPU-minutes."]}}